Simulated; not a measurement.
{"formula": "Zr4NS5", "space_group": "C2/m", "property": "orbital make-up of the electronic states", "method": {"name": "r²SCAN, with Löwdin's projections of the states", "program": "our DFT code", "known_error": "In our tests on 61 crystals, our DFT code and VASP agreed within 0.05 eV on a centre and 1 point on a share nine times in ten, but another choice of orbitals often changes a share by 10 to 60% of itself, and typically moves a centre by 0.1 eV, or by 0.3 for an early metal's d and 0.7 for a metal's p."}, "notes": ["Our DFT code projects the states on free atoms' orbitals, made orthogonal by Löwdin's method, and our own script averages over energy, so counts and shares are approximate.", "A shell's centre is the mean energy of the middle 80% of its filled states, over all its element's atoms, and its marks are the means around their 10% and 90% points. Its count includes its share of the bonds, so a formally empty shell has one too.", "What a shell has below the lowest energy that is counted, as in the 2s bands of N, O and F, is left out, so its count can be short.", "Energies are from the Fermi level, and states are counted down to −12 eV. A shell may have gaps between its marks, so its centre is a mean and needn't be a level. Weight in a distant band can pull a mark far out, and the centre too.", "Densities of states are of both spins, and are converged to about 5%, except beside narrow peaks and in dips. Those at the Fermi level are averaged over about 0.1 eV, so beside a steep edge they take in its tail.", "The rest of the states lies in shells that aren't named, such as most elements' outer s, or in no orbital, as between the atoms. Most metals' empty p shells aren't projected on, so their neighbours' counts and shares take in part of that weight."], "values": {"filled_shells": {"Zr 4d": {"electrons_per_atom": 2.5, "centre_eV": -3.46, "lower_mark_eV": -5.6, "upper_mark_eV": -0.5}, "N 2p": {"electrons_per_atom": 4.1, "centre_eV": -5.04, "lower_mark_eV": -6.0, "upper_mark_eV": -3.7}, "S 3p": {"electrons_per_atom": 4.5, "centre_eV": -3.6, "lower_mark_eV": -5.3, "upper_mark_eV": -1.8}}, "states_at_the_fermi_level_per_eV_per_atom": 0.25, "mean_states_per_eV_per_atom_in_ranges_from_the_fermi_level": {"−1.5 to 0 eV": 0.23, "−0.3 to 0 eV": 0.29, "0 to 0.3 eV": 0.25, "0 to 1.5 eV": 0.29}, "shares_at_the_fermi_level_percent": {"Zr 4d": 75, "S 3p": 20, "N 2p": 1, "the rest": 3}, "states_at_the_fermi_level_per_eV_per_atom_of_its_element": {"Zr 4d": 0.48, "N 2p": 0.032, "S 3p": 0.1}}, "structure": {"cell": {"a": 15.604, "b": 3.537, "c": 7.102, "beta": 102.8}, "sites": [["Zr", "4i", 0.1511, 0, 0.0789], ["Zr", "4i", 0.4992, 0, 0.2255], ["N", "2a", 0, 0, 0], ["S", "2c", 0, 0, 0.5], ["S", "4i", 0.3298, 0, 0.1734], ["S", "4i", 0.3358, 0, 0.6647]], "relaxed_in": "r²SCAN", "starting_structure": "a calculated one from the Alexandria database"}, "ground_state": {"method": "r²SCAN", "program": "our DFT code", "energy_above_hull_meV_per_atom": 101, "magnetic_order": "none"}, "notes_on_the_results": {"notes": ["Within 1.5 eV of the Fermi level the density of states, per eV and atom and averaged over about 0.1 eV, is highest (0.52) at the upper end of that range. Within 1.5 eV of the Fermi level it is lowest (0.10) at −1.15 eV."]}, "run_times": {"this_property": ["Our DFT code, r²SCAN single point with density of states (10 atoms, 500 k-points, 3,610-point k-mesh for the density of states): 67 s on 16 vCPUs (Intel Xeon)."]}}